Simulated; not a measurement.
{"formula": "La3Cu2Al3", "space_group": "Cmcm", "property": "surface energy and work function", "of": {"face": "(1 0 0)", "termination": "La3Cu2Al3, with La3Cu2Al3 at 2.33 Å beneath it as cut"}, "method": {"name": "r²SCAN on a slab", "program": "dft", "known_error": "In our r²SCAN tests, work functions were 0.2 eV too low on average and up to 0.7 (37 faces of 16 crystals), and five elements' mean surface energies within 21% of measurement; compounds' are untested."}, "notes": ["The surface stress is rough: in our test on one face of a metal, it went from 0.8 to 1.9 N/m with the mesh and the thickness.", "The cut breaks 17.7 La–Al (3.10 to 3.48 Å), 10.1 La–Cu (3.17 to 3.54 Å), 5.1 Cu–Al (2.63 Å) and 5.1 La–La (3.65 Å) bonds per nm², for the two new faces together.", "The slab is bare and stoichiometric. A learned potential (PET-OMat) chose its cut and starting positions, from which r²SCAN relaxed it. A reconstruction may have been missed, and no other thickness was tried."], "structure": {"cell": {"a": 4.661, "b": 10.403, "c": 15.209}, "sites": [["La", "4c", 0, 0.0844, 0.25], ["La", "8f", 0, 0.4039, 0.1128], ["Cu", "8f", 0, 0.3013, 0.5937], ["Al", "4c", 0, 0.781, 0.25], ["Al", "8f", 0, 0.1223, 0.0326]], "relaxed_in": "r²SCAN", "starting_structure": "a calculated one from the Alexandria database", "slab": {"atoms": 80, "thickness_A": 11.7, "surface_cell": {"a": 10.4, "b": 15.21, "gamma": 90.0}}}, "values": {"surface_energy_J_per_m2": 1.02, "work_function_eV": 3.26, "tensile_surface_stress_averaged_over_directions_N_per_m": 1.8, "outer_atoms_move_out_from_slab_middle_A": {"La": {"least": -0.1, "greatest": 0.28}, "Cu": -0.29, "Al": {"least": -0.02, "greatest": 0.11}}}, "ground_state": {"method": "r²SCAN", "program": "dft", "energy_above_hull_meV_per_atom": 41, "magnetic_order": "none"}, "run_times": {"this_property": ["The learned potential PET-OMat, first guess at the structure, which DFT may not use (16 atoms): 11 s on 4 vCPUs (AMD EPYC).", "The learned potential PET-OMat, screening and relaxations of candidate slabs, 3 runs (at most 112 atoms): from 31 s (1 face) to 5.9 min (15 faces) on 16 vCPUs, summing to 7.0 min.", "r²SCAN relaxation in a fixed cell, 3 runs (cell with vacuum): from 46 s (16 atoms, 64 k-points, 6 steps) to 1.7 min (32 atoms, 24 k-points, 5 steps) on 16 vCPUs, summing to 3.5 min.", "r²SCAN single point, 6 runs: from 17 s (16 atoms, 144 k-points, cell with vacuum) to 1.8 min (80 atoms, 24 k-points, cell with vacuum) on 16 vCPUs, summing to 4.5 min.", "Together these used 4.0 vCPU-hours.", "These runs were for 3 cuts of its faces together."]}}